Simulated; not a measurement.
{"series": "Exchange of NMe2 in MCp(NMe2)3 with H2O, in the gas", "what_changes": "the central atom, M", "about": "These values are gathered from the members' own records, and the series may have further members that aren't given here. A pair of members is compared in the methods that have both. The methods disagree on it if two put it in opposite orders, each by more than any stated margin, and it's otherwise too close to tell if one is within that margin. Signs are counted likewise. A percentage is null where the mean size is within the margin. Agreement between methods doesn't show that they're right.", "quantities": [{"quantity": "the reaction's enthalpy at 298 K, in kJ/mol", "methods_and_checks": ["Single points, in Gaussian bases, on PBE0-D3(BJ) structures, with shared vibrational and spin–orbit terms. CCSD(T) is in a triple-zeta basis, with MP2's correction to quadruple zeta. A member may never have been made. The check that follows covers only the members that are marked as within it. On 30 measured exchange enthalpies (nearly all the mean, per ligand, of replacing all of a centre's halides, methyls or hydrides with HF or water), ωB97M-V is off by a mean of 5 kJ/mol (11%), and passes the marks that were set beforehand."], "members": [{"member": "TiCp(NMe2)3", "ωB97M-V": -55.4, "PBE0-D3(BJ)": -51.1, "r²SCAN-D4": -56.3, "ωB97M(2)": -47.5, "CCSD(T)": -42.5}, {"member": "ZrCp(NMe2)3", "ωB97M-V": -62.4, "PBE0-D3(BJ)": -57.3, "r²SCAN-D4": -62.2, "ωB97M(2)": -59.3, "CCSD(T)": -53.9}, {"member": "HfCp(NMe2)3", "ωB97M-V": -59.2, "PBE0-D3(BJ)": -55.7, "r²SCAN-D4": -61.0, "ωB97M(2)": -55.0, "CCSD(T)": -56.0}], "agreement": {"margin": 4.0, "all methods": {"on_each_member's_sign": {"agree": 3, "disagree": 0}, "on_each_pair's_order": {"agree": 1, "disagree": 0, "too_close_to_tell": 2}}, "PBE0-D3(BJ) against ωB97M-V": {"on_each_member's_sign": {"agree": 3, "disagree": 0}, "on_each_pair's_order": {"agree": 1, "disagree": 0, "too_close_to_tell": 2}, "mean_difference": 4.3, "mean_absolute_difference_as_percent_of_the_mean_size": 7.3, "mean_absolute_difference_in_changes_between_members_as_percent_of_their_mean_size": 22.9}, "r²SCAN-D4 against ωB97M-V": {"on_each_member's_sign": {"agree": 3, "disagree": 0}, "on_each_pair's_order": {"agree": 1, "disagree": 0, "too_close_to_tell": 2}, "mean_difference": -0.833, "mean_absolute_difference_as_percent_of_the_mean_size": 1.6, "mean_absolute_difference_in_changes_between_members_as_percent_of_their_mean_size": 28.6}, "ωB97M(2) against ωB97M-V": {"on_each_member's_sign": {"agree": 3, "disagree": 0}, "on_each_pair's_order": {"agree": 1, "disagree": 0, "too_close_to_tell": 2}, "mean_difference": 5.07, "mean_absolute_difference_as_percent_of_the_mean_size": 8.6, "mean_absolute_difference_in_changes_between_members_as_percent_of_their_mean_size": 68.6}, "CCSD(T) against ωB97M-V": {"on_each_member's_sign": {"agree": 3, "disagree": 0}, "on_each_pair's_order": {"agree": 1, "disagree": 0, "too_close_to_tell": 2}, "mean_difference": 8.2, "mean_absolute_difference_as_percent_of_the_mean_size": 13.9, "mean_absolute_difference_in_changes_between_members_as_percent_of_their_mean_size": 138.6}}}, {"quantity": "the saddle point's enthalpy over the separate reactants at 298 K, in kJ/mol", "methods_and_checks": ["Single points, in Gaussian bases, on PBE0-D3(BJ) structures, with shared vibrational and spin–orbit terms. CCSD(T) is in a triple-zeta basis, with MP2's correction to quadruple zeta. A member may never have been made. The check that follows covers only the members that are marked as within it. A check on 9 measured activation energies (of β-hydride elimination from alkyls of B, Al and Ga, and of the decay of SiH4, Si2H6 and GeH4) missed its marks, as only 5 gave a saddle in PBE0. With ωB97M-V added for such saddles, 9 of the same cases give one, and ωB97M-V is off by a mean of 10 kJ/mol (6.3%), and most on Si2H6, whose saddle lies under its products. Its changes between like molecules are 83% off, and too few are clear for a verdict. Any complex of the two reactants isn't calculated here. Where a Lewis acid meets a base such as NH3 or H2O, the barrier from their complex can be higher by 100 kJ/mol or more."], "members": [{"member": "TiCp(NMe2)3", "ωB97M-V": 24.1, "PBE0-D3(BJ)": 21.9, "r²SCAN-D4": 12.9, "ωB97M(2)": 23.3, "CCSD(T)": 24.8}, {"member": "ZrCp(NMe2)3", "note": "The saddle lies below the separate reactants, which first bind to each other.", "ωB97M-V": -11.6, "PBE0-D3(BJ)": -9.7, "r²SCAN-D4": -17.1, "ωB97M(2)": -9.2, "CCSD(T)": -9.7}, {"member": "HfCp(NMe2)3", "note": "The saddle lies below the separate reactants, which first bind to each other.", "ωB97M-V": -12.2, "PBE0-D3(BJ)": -11.3, "r²SCAN-D4": -16.6, "ωB97M(2)": -10.5, "CCSD(T)": -9.7}], "agreement": {"margin": 4.0, "all methods": {"on_each_member's_sign": {"agree": 3, "disagree": 0}, "on_each_pair's_order": {"agree": 2, "disagree": 0, "too_close_to_tell": 1}}, "PBE0-D3(BJ) against ωB97M-V": {"on_each_member's_sign": {"agree": 3, "disagree": 0}, "on_each_pair's_order": {"agree": 2, "disagree": 0, "too_close_to_tell": 1}, "mean_difference": 0.2, "mean_absolute_difference_as_percent_of_the_mean_size": 10.4, "mean_absolute_difference_in_changes_between_members_as_percent_of_their_mean_size": 11.3}, "r²SCAN-D4 against ωB97M-V": {"on_each_member's_sign": {"agree": 3, "disagree": 0}, "on_each_pair's_order": {"agree": 2, "disagree": 0, "too_close_to_tell": 1}, "mean_difference": -7.03, "mean_absolute_difference_as_percent_of_the_mean_size": 44.1, "mean_absolute_difference_in_changes_between_members_as_percent_of_their_mean_size": 18.7}, "ωB97M(2) against ωB97M-V": {"on_each_member's_sign": {"agree": 3, "disagree": 0}, "on_each_pair's_order": {"agree": 2, "disagree": 0, "too_close_to_tell": 1}, "mean_difference": 1.1, "mean_absolute_difference_as_percent_of_the_mean_size": 10.2, "mean_absolute_difference_in_changes_between_members_as_percent_of_their_mean_size": 8.8}, "CCSD(T) against ωB97M-V": {"on_each_member's_sign": {"agree": 3, "disagree": 0}, "on_each_pair's_order": {"agree": 2, "disagree": 0, "too_close_to_tell": 1}, "mean_difference": 1.7, "mean_absolute_difference_as_percent_of_the_mean_size": 10.6, "mean_absolute_difference_in_changes_between_members_as_percent_of_their_mean_size": 5.0}}}]}